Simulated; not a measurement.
{"formula": "Sm(SeO3)Cl", "space_group": "Pnma", "property": "point defect", "of": {"defect": "interstitial H"}, "method": {"name": "DD-RSH-CAM supercell at one k-point, with the atoms held where r²SCAN left them after a search in PBEsol, and corrected for its size", "program": "VASP 6.6.1, with our DFT code for the band gap and the permittivities, and pydefect 0.10.1 for the correction"}, "notes": ["Charges from +1 to −1 were calculated, in a supercell of 48 atoms whose images lie 10.2 Å apart. There, at one mean-value k-point, away from Γ, VASP relaxed 13 defect structures with PBEsol, and then, with r²SCAN, the best at each charge that the defect held. A relaxation stops, often at its first step in the second functional, once it is predicted to gain under 4 meV more in the first or 8 meV in the second, and that gain is counted. One that runs out of steps may have up to 50 meV left. The size correction (after Kumagai and Oba) uses a static permittivity of 7.7 to 9.0 by axis.", "Only its likeliest places were calculated, so a lower one may have been missed. Only the nearest neighbours are listed, so longer bonds may be left out.", "In our tests on nine oxides of Zn, Cd or main-group metals, DD-RSH-CAM's gap was always wider than the measured one, by 0.7 eV on average. So this gap may be too wide, and levels may lie nearer one edge or both than is given.", "The remaining notes are on the crystal's structure and ground state.", "Sm is calculated as trivalent, with its 4f electrons held in the core, so their moment and levels are left out. Its PAW file is pslibrary's, regenerated with an added f projector that was set by agreement with VASP.", "Sm's empty 4f level may really lie below the conduction band, and narrow the gap.", "The gap in r²SCAN is usually too narrow, unless a real 4f level lies inside it."], "caution": "Some of these results are doubtful; see the notes after them.", "structure": {"cell": {"a": 7.38, "b": 7.104, "c": 8.974}, "sites": [["Sm", "4c", 0.1087, 0.25, 0.0382], ["Se", "4c", 0.213, 0.25, 0.6308], ["Cl", "4c", 0.4438, 0.25, 0.1823], ["O", "4c", 0.2519, 0.25, 0.8145], ["O", "8d", 0.143, 0.5754, 0.0688]], "relaxed_in": "r²SCAN", "starting_structure": "a calculated one from the Materials Project"}, "values": {"host_band_gap_eV": 7.94, "stable_charges": [1, 0, -1], "transition_levels": [{"charges": "+1/0", "above_valence_band_eV": 4.56, "below_conduction_band_eV": 3.37}, {"charges": "0/-1", "above_valence_band_eV": 5.12, "below_conduction_band_eV": 2.82}]}, "ground_state": {"method": "r²SCAN", "program": "our DFT code", "energy_above_hull_meV_per_atom": 0, "magnetic_order_without_4f_moments": "none"}, "notes_on_the_results": {"notes": ["VASP then ran DD-RSH-CAM on three of the defect's structures and on the perfect cell, with the atoms held. Those are the states that were stable in r²SCAN or might become so, and the hybrid hasn't tested any other charge. The valence-band top is the perfect cell's highest level, moved by r²SCAN's step from its k-point to the true top, and the gap of 7.9 eV is DD-RSH-CAM's by our DFT code. The 4f electrons of Sm are held in the core, so any band edge, level or trapping that they would bring is left out. DD-RSH-CAM's share of exact exchange falls from 100% at short range to 32% at long range, which is the inverse of the crystal's electronic permittivity, and is half way between at 0.4 Å.", "As the Fermi level rises through the gap, the defect's charge goes from +1 to 0, then −1. (+1/0) lies 4.56 eV above the valence-band top and 3.37 eV below the conduction-band bottom. (0/−1) lies 5.12 eV above the valence-band top and 2.82 eV below the conduction-band bottom.", "Counting from the valence-band top, the study from r²SCAN's energies, in HSE06's gap of 6.0 eV, has (+1/0) at 3.51 eV; (0/−1) at 3.80 eV. That puts (+1/0) 2.53 eV and (0/−1) 2.24 eV below HSE06's conduction-band bottom.", "At a charge of +1, it has 1 O at 0.99 Å. At a charge of 0, with one unpaired electron and 63% of the atoms' spin on one Se, it has 1 O at 0.97 Å. At a charge of −1, it has 1 Se at 1.51 Å.", "At a charge of −1, DD-RSH-CAM leaves a force of 2.1 eV/Å, net of any in the perfect cell, on an atom, so that state might gain up to some tenths of an eV by relaxing."], "on_the_method": {"known_error": "This sort of defect wasn't checked systematically, but donors' levels deeper than 0.1 eV were 0.4 eV from measured ones on average, and anion vacancies' 0.2 eV."}}, "run_times": {"this_property": ["Our DFT code, r²SCAN DFPT permittivity and Born charges with their ground state (24 atoms, 24 k-points, 32-point k-mesh for the field's response in a reduced basis): 3.5 min on 16 vCPUs (AMD EPYC).", "Our DFT code, RPA@r²SCAN dielectric matrix at one q-point with its ground state (24 atoms, 2 k-points, 1,963 empty bands, 150 eV screening cutoff): 1.8 min on 16 vCPUs (Intel Xeon).", "Our DFT code, DD-RSH-CAM single point (24 atoms, 3×3×3 k-mesh): 5.8 min on 16 vCPUs (Intel Xeon).", "Our DFT code, DD-RSH-CAM's screened stand-in single point with band energies (24 atoms, 3×3×3 k-mesh, bands at 3 k-points): 6.0 min on 16 vCPUs (Intel Xeon).", "Our DFT code, r²SCAN single point (24 atoms, 24 k-points): 25 s on 4 vCPUs (Intel Xeon).", "Our DFT code, HSE06 single point with band energies (24 atoms, 3×3×3 k-mesh, bands at 3 k-points): 4.9 min on 16 vCPUs (Intel Xeon).", "Our DFT code, r²SCAN single point with band energies (24 atoms, 54 k-points, bands at 4 k-points): 47 s on 4 vCPUs (Intel Xeon).", "Our DFT code, r²SCAN DFPT Γ-point phonons, permittivity and Born charges with their ground state (24 atoms, 24 k-points, 32-point k-mesh for the field's response in a reduced basis): 9.6 min on 16 vCPUs (AMD EPYC).", "pydefect, finite-size charge corrections, 15 runs: 2 to 3 s each on 4 vCPUs (AMD EPYC), summing to 35 s.", "Its runs, timed or not, include those on the perfect crystal, and the semilocal search for the defect's structures."]}}